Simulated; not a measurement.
{"formula": "MgAu4Zn2Ga", "space_group": "R-3m", "property": "plasma frequency and Fermi velocity", "method": {"name": "r²SCAN", "program": "The DFT code and BoltzTraP2 26.3.1", "known_error": "In our tests on 28 metals, its plasma frequencies missed the measured ones by 13% in the median and were mostly too high, most of all in the magnets Fe and FeSn, at 1.7 and 2.6 times the measured."}, "notes": ["BoltzTraP2 interpolated the bands from 169 irreducible k-points. The sums over the Fermi surface are at 300 K, without spin–orbit coupling. The plasma frequency is Drude's, unscreened. All electrons are taken to have one mean free path λ, which isn't calculated. Correlations that make electrons heavier are left out."], "structure": {"cell": {"a": 4.509, "c": 22.224}, "sites": [["Mg", "3a", 0, 0, 0], ["Au", "6c", 0, 0, 0.1265], ["Au", "6c", 0, 0, 0.3785], ["Zn", "6c", 0, 0, 0.2546], ["Ga", "3b", 0, 0, 0.5]], "relaxed_in": "r²SCAN", "starting_structure": "a calculated one from the Alexandria database"}, "values": {"plasma_frequency_eV": 8.15, "rms_fermi_velocity_1e5_m_per_s": 13.1, "resistivity_times_mean_free_path_1e-16_ohm_m2": 10.1, "lowest_plasma_frequency_eV": 7.87, "highest_plasma_frequency_eV": 8.29, "resistivity_times_mean_free_path_along_best_axis_1e-16_ohm_m2": 9.63, "resistivity_times_mean_free_path_along_worst_axis_1e-16_ohm_m2": 11.1}, "ground_state": {"method": "r²SCAN", "program": "dft", "energy_above_hull_meV_per_atom": 60, "magnetic_order": "none"}, "notes_on_the_results": {"notes": ["The plasma frequency is 8.29 eV in the ab plane and 7.87 along c, with a root mean square of 8.15. On their own k-mesh, these sums have 0.24 states per eV and atom at the Fermi level.", "The resistivity times λ is 9.63 × 10⁻¹⁶ Ω m² in the ab plane and 11.1 along c, with a harmonic mean of 10.1."]}, "run_times": {"this_property": ["r²SCAN single point with band energies, 2 runs (8 atoms, 392 k-points): 17 s (bands at 58 k-points) and 26 s (bands at 169 k-points) on 4 vCPUs (AMD EPYC).", "r²SCAN single point with band energies (8 atoms, 392 k-points, bands at 320 k-points): 14 s on 16 vCPUs (AMD EPYC).", "BoltzTraP2, band interpolation and Boltzmann transport, 2 runs (8 atoms, 5 bands): 10 s (58 irreducible k-points) and 11 s (169 irreducible k-points) on 4 vCPUs (AMD EPYC).", "Together these used 8.0 vCPU-minutes."]}}